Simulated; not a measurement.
{"series": "Ions by the loss of PMe3 from MF4(PMe3), in the gas", "what_changes": "the central atom, M", "about": "These values are gathered from the members' own records, and the series may have further members that aren't given here. A pair of members is compared in the methods that have both. The methods disagree on it if two put it in opposite orders, each by more than any stated margin, and it's otherwise too close to tell if one is within that margin. Signs are counted likewise. A percentage is null where the mean size is within the margin. Agreement between methods doesn't show that they're right.", "quantities": [{"quantity": "the threshold at 0 K of dissociative ionisation, in eV", "methods_and_checks": ["A threshold is the least energy that an electron has to bring for the parts at rest, with no barrier or resonance calculated, and a negative one means that the step gives out energy. Single points in PySCF, in a triple-zeta basis with diffuse functions (quadruple zeta for CCSD(T)), on ωB97X-D3(BJ) structures, with a shared spin–orbit shift and, unless the value is vertical, zero-point energy. A member may never have been made. Each ion has the lowest form that any start reached. Other isomers weren't searched for, and may lie lower. The check that follows covers only the members that are marked as within it. On 16 measured thresholds of dissociative ionisation (of halomethanes, three hydrides and three carbonyls), ωB97M-V is off by a mean of 0.25 eV (2.1%), which passes the limit of 3% that was set beforehand, as do its trends."], "members": [{"member": "e⁻ + TiF4(PMe3) → TiF4⁺ + PMe3 + 2 e⁻", "ωB97M-V": 15.02, "PBE0-D3(BJ)": 15.03, "r²SCAN-D4": 15.02, "B2GP-PLYP-D3(BJ)": 15.16}, {"member": "e⁻ + ZrF4(PMe3) → ZrF4⁺ + PMe3 + 2 e⁻", "ωB97M-V": 14.63, "PBE0-D3(BJ)": 14.53, "r²SCAN-D4": 14.32, "B2GP-PLYP-D3(BJ)": 14.99}, {"member": "e⁻ + HfF4(PMe3) → HfF4⁺ + PMe3 + 2 e⁻", "ωB97M-V": 14.93, "PBE0-D3(BJ)": 14.81, "r²SCAN-D4": 14.65, "B2GP-PLYP-D3(BJ)": 15.28}, {"member": "e⁻ + SiF4(PMe3) → SiF4⁺ + PMe3 + 2 e⁻", "ωB97M-V": 15.31, "PBE0-D3(BJ)": 15.27, "r²SCAN-D4": 15.01, "B2GP-PLYP-D3(BJ)": 15.55}, {"member": "e⁻ + GeF4(PMe3) → GeF4⁺ + PMe3 + 2 e⁻", "ωB97M-V": 15.53, "PBE0-D3(BJ)": 15.47, "r²SCAN-D4": 15.29, "B2GP-PLYP-D3(BJ)": 15.81}, {"member": "e⁻ + SnF4(PMe3) → SnF4⁺ + PMe3 + 2 e⁻", "ωB97M-V": 15.41, "PBE0-D3(BJ)": 15.34, "r²SCAN-D4": 15.15, "B2GP-PLYP-D3(BJ)": 15.74}], "agreement": {"margin": 0.05, "all methods": {"on_each_member's_sign": {"agree": 6, "disagree": 0}, "on_each_pair's_order": {"agree": 13, "disagree": 1, "too_close_to_tell": 1}}, "PBE0-D3(BJ) against ωB97M-V": {"on_each_member's_sign": {"agree": 6, "disagree": 0}, "on_each_pair's_order": {"agree": 15, "disagree": 0}, "mean_difference": -0.0633, "mean_absolute_difference_as_percent_of_the_mean_size": 0.4, "mean_absolute_difference_in_changes_between_members_as_percent_of_their_mean_size": 13.5}, "r²SCAN-D4 against ωB97M-V": {"on_each_member's_sign": {"agree": 6, "disagree": 0}, "on_each_pair's_order": {"agree": 14, "disagree": 0, "too_close_to_tell": 1}, "mean_difference": -0.232, "mean_absolute_difference_as_percent_of_the_mean_size": 1.5, "mean_absolute_difference_in_changes_between_members_as_percent_of_their_mean_size": 28.1}, "B2GP-PLYP-D3(BJ) against ωB97M-V": {"on_each_member's_sign": {"agree": 6, "disagree": 0}, "on_each_pair's_order": {"agree": 14, "disagree": 1}, "mean_difference": 0.283, "mean_absolute_difference_as_percent_of_the_mean_size": 1.9, "mean_absolute_difference_in_changes_between_members_as_percent_of_their_mean_size": 23.8}}}, {"quantity": "the threshold at 0 K of dissociative attachment, with the electron on what remains, in eV", "methods_and_checks": ["A threshold is the least energy that an electron has to bring for the parts at rest, with no barrier or resonance calculated, and a negative one means that the step gives out energy. Single points in PySCF, in a triple-zeta basis with diffuse functions (quadruple zeta for CCSD(T)), on ωB97X-D3(BJ) structures, with a shared spin–orbit shift and, unless the value is vertical, zero-point energy. A member may never have been made. Each ion has the lowest form that any start reached. Other isomers weren't searched for, and may lie lower. Thresholds of attachment aren't checked against measurements."], "members": [{"member": "e⁻ + TiF4(PMe3) → TiF4⁻ + PMe3", "ωB97M-V": -1.12, "PBE0-D3(BJ)": -0.85, "r²SCAN-D4": -0.45, "B2GP-PLYP-D3(BJ)": -0.88}, {"member": "e⁻ + ZrF4(PMe3) → ZrF4⁻ + PMe3", "ωB97M-V": 0.28, "PBE0-D3(BJ)": 0.33, "r²SCAN-D4": 0.28, "B2GP-PLYP-D3(BJ)": 0.41}, {"member": "e⁻ + HfF4(PMe3) → HfF4⁻ + PMe3", "ωB97M-V": 0.52, "PBE0-D3(BJ)": 0.54, "r²SCAN-D4": 0.5, "B2GP-PLYP-D3(BJ)": 0.62}, {"member": "e⁻ + SiF4(PMe3) → SiF4⁻ + PMe3", "ωB97M-V": 0.55, "PBE0-D3(BJ)": 0.54, "r²SCAN-D4": 0.5, "B2GP-PLYP-D3(BJ)": 0.6}, {"member": "e⁻ + GeF4(PMe3) → GeF4⁻ + PMe3", "ωB97M-V": -0.66, "PBE0-D3(BJ)": -0.55, "r²SCAN-D4": -0.57, "B2GP-PLYP-D3(BJ)": -0.49}, {"member": "e⁻ + SnF4(PMe3) → SnF4⁻ + PMe3", "ωB97M-V": -1.09, "PBE0-D3(BJ)": -0.99, "r²SCAN-D4": -1.03, "B2GP-PLYP-D3(BJ)": -0.96}], "agreement": {"margin": 0.05, "all methods": {"on_each_member's_sign": {"agree": 6, "disagree": 0}, "on_each_pair's_order": {"agree": 12, "disagree": 1, "too_close_to_tell": 2}}, "PBE0-D3(BJ) against ωB97M-V": {"on_each_member's_sign": {"agree": 6, "disagree": 0}, "on_each_pair's_order": {"agree": 13, "disagree": 0, "too_close_to_tell": 2}, "mean_difference": 0.09, "mean_absolute_difference_as_percent_of_the_mean_size": 13.3, "mean_absolute_difference_in_changes_between_members_as_percent_of_their_mean_size": 12.2}, "r²SCAN-D4 against ωB97M-V": {"on_each_member's_sign": {"agree": 6, "disagree": 0}, "on_each_pair's_order": {"agree": 12, "disagree": 1, "too_close_to_tell": 2}, "mean_difference": 0.125, "mean_absolute_difference_as_percent_of_the_mean_size": 21.1, "mean_absolute_difference_in_changes_between_members_as_percent_of_their_mean_size": 28.3}, "B2GP-PLYP-D3(BJ) against ωB97M-V": {"on_each_member's_sign": {"agree": 6, "disagree": 0}, "on_each_pair's_order": {"agree": 13, "disagree": 0, "too_close_to_tell": 2}, "mean_difference": 0.137, "mean_absolute_difference_as_percent_of_the_mean_size": 19.4, "mean_absolute_difference_in_changes_between_members_as_percent_of_their_mean_size": 8.2}}}]}